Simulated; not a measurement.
{"formula": "LaAgZnAs2", "space_group": "P3m1", "property": "effective masses", "method": {"name": "r²SCAN without spin–orbit coupling or phonons, as the bare bands' conductivity masses, averaged over each edge's carriers at 300 K", "program": "The DFT code and BoltzTraP2 26.3.1", "known_error": "In our tests against HSE06 with spin–orbit coupling, r²SCAN's mean masses were 8% off for the electrons of 12 semiconductors and 13% off for the holes of nine, which were mostly too light."}, "notes": ["A carrier's mass is the harmonic mean over directions.", "The distance to the next band is the least at one k-point, among the states within 0.1 eV of the edge.", "A density-of-states mass gives the effective density of states at 300 K, and can lie under the conductivity mass where a band isn't parabolic.", "Spin–orbit coupling splits a degenerate valence top, and can make the holes' density-of-states mass lighter."], "structure": {"cell": {"a": 4.334, "c": 7.013}, "sites": [["La", "1a", 0, 0, 0], ["Ag", "1b", "1/3", "2/3", 0.3516], ["Zn", "1c", "2/3", "1/3", 0.6082], ["As", "1b", "1/3", "2/3", 0.7359], ["As", "1c", "2/3", "1/3", 0.2401]], "relaxed_in": "r²SCAN", "starting_structure": "a calculated one from the Materials Project"}, "values": {"electron_mass_mₑ": 0.33, "electron_masses_by_direction_mₑ": {"in the ab plane": 0.37, "along c": 0.28}, "electron_density_of_states_mass_mₑ": 0.28, "effective_density_of_conduction_states_at_300_K_per_cm3": 3.6e+18, "conduction_bottom_at": "Γ", "distance_to_the_next_conduction_band_eV": 0.96, "hole_mass_mₑ": 0.3, "hole_masses_by_direction_mₑ": {"in the ab plane": 0.24, "along c": 0.65}, "hole_density_of_states_mass_mₑ": 0.64, "effective_density_of_valence_states_at_300_K_per_cm3": 1.3e+19, "valence_top_at": "Γ", "distance_to_the_next_valence_band_eV": 0.0}, "ground_state": {"method": "r²SCAN", "program": "dft", "energy_above_hull_meV_per_atom": 23, "magnetic_order": "none"}, "notes_on_the_results": {"notes": ["Two bands meet at the valence top.", "The remaining notes are on the crystal's structure and ground state.", "At its size, the gap in r²SCAN is typically 20 to 40% too narrow, by our tests, and can be under half the real one."]}, "run_times": {"this_property": ["r²SCAN single point with band energies, 7 runs (5 atoms, 240 k-points): from 9 s (bands at 1 k-point) to 29 s (bands at 320 k-points) on 4 vCPUs (AMD EPYC), summing to 2.5 min.", "BoltzTraP2, band interpolation and Boltzmann transport (5 atoms, 4 bands, 736 irreducible k-points): 27 s on 4 vCPUs (Intel Xeon).", "Together these used 12 vCPU-minutes."]}}